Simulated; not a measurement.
{"formula": "K4IBr3", "space_group": "Cmmm", "property": "spin–orbit splittings at the band edges", "method": {"name": "r²SCAN with spin–orbit coupling", "program": "dft", "known_error": "In our tests on 11 semiconductors with no atom heavier than tellurium, r²SCAN's split-off energies were typically 5% under the measured ones (in Carrier and Wei, arXiv:cond-mat/0403409), while its gaps are usually too narrow, and its spin splittings have had only one test against measurement (Sakano et al., arXiv:1205.3005)."}, "notes": ["The bands, and so the gap, were made self-consistent with spin–orbit coupling, with no atom moved.", "The crystal has an inversion, which with time reversal keeps every level twofold, so no band's spins are split.", "The remaining notes are on the crystal's structure and ground state.", "The gap of a halide in r²SCAN+rVV10 is typically 25 to 35% too narrow, by our tests.", "With spin–orbit coupling a gap in r²SCAN+rVV10 is usually too narrow, so it needn't be nearer the real one than the gap without."], "values": {"r²SCAN_gap_without_the_coupling_eV": 4.67, "r²SCAN_gap_with_the_coupling_eV": 4.45, "valence_top_at": "Γ", "conduction_bottom_at": "Γ", "valence_spin_splitting_meV": 0, "valence_spin_splitting_coefficient_α_eV_Å": 0, "conduction_spin_splitting_meV": 0, "conduction_spin_splitting_coefficient_α_eV_Å": 0}, "structure": {"cell": {"a": 9.424, "b": 13.326, "c": 4.71}, "sites": [["K", "4g", 0.2378, 0, 0], ["K", "4j", 0, 0.2441, 0.5], ["I", "2c", 0.5, 0, 0.5], ["Br", "2d", 0, 0, 0.5], ["Br", "4e", 0.25, 0.25, 0]], "relaxed_in": "r²SCAN+rVV10", "starting_structure": "a calculated one from the Alexandria database"}, "ground_state": {"method": "r²SCAN+rVV10", "program": "dft", "energy_above_hull_meV_per_atom": 8, "magnetic_order": "none"}, "notes_on_the_results": {"notes": ["Without the coupling, the valence edge at Γ has three levels within 199 meV. With it, the second pair of levels there lies 167 meV lower than the first, and the third 666 meV lower. The closest fit to one threefold level has a split-off energy of 564 meV. That doesn't count as a value, since without the coupling another level lies 469 meV lower, and the coupling here may be strong enough to mingle the two.", "Without the coupling, the conduction edge isn't a threefold level that lies clear of the other bands, so it gets no split-off energy."]}, "run_times": {"this_property": ["r²SCAN single point, 2 runs (8 atoms): 8 s (32 k-points) and 12 s (120 k-points) on 4 vCPUs (Intel Xeon).", "r²SCAN single point with band energies, 2 runs (8 atoms, 32 k-points): 11 s (bands at 5 k-points) and 21 s (bands at 79 k-points) on 4 vCPUs (Intel Xeon).", "r²SCAN+SOC single point with band energies (8 atoms, 32 k-points, with a search for the band edges over many further k-points): 10 s on 16 vCPUs (Intel Xeon).", "Together these used 6.1 vCPU-minutes."]}}